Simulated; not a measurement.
{"formula": "Rb2TlTiI6", "space_group": "P-1", "property": "magnetic ground state among collinear orders", "method": {"name": "r²SCAN+U+rVV10 (U = 1.4 eV on Ti)", "program": "dft", "known_error": "On oxides and halides with a U in our tests, it told rightly whether a magnet has a net moment or is an antiferromagnet in 158 of 184, missed measured ordered moments by 0.3 μB on average, and gave an order to 10 of 11 that really have none. Its competing phases and elements may have used any of our builds. Put on one zero, their energies agreed within 0.13 meV per atom in nine of ten, but about one magnetic run in fifty ended in another state."}, "notes": ["The moments are spins alone, and a site's is that within a sphere whose radius is about 0.4 of its atom's shortest bond.", "The values with spin–orbit coupling rest on a further run, with no atom moved and the spins started along c. All the others leave it out.", "In our tests on five chlorides and bromides, the gap in r²SCAN with a U was up to 1.5 eV too narrow.", "A U can give moments to a compound with one d electron that really has none, as it does the metal SrVO₃, and VO₂, whose ions really pair.", "With a U, an order of the d orbitals can distort a crystal far more than it really does."], "caution": "Some of these results are doubtful; see the notes after them.", "values": {"magnetic_order": "antiferromagnetic", "kind_of_order_is_decided_in_this_method": false, "net_moment_μB_per_formula_unit": 0.0, "site_moments_μB": {"Ti": [0.96, -0.96]}, "with_spin_orbit": {"sizes_of_spin_moments_μB": {"Ti": 0.96}}, "without_it_on_the_same_k_points": {"sizes_of_spin_moments_μB": {"Ti": 0.96}}, "list_of_orders": [{"order": "the ground state's order (spins opposed in all of the Ti–Ti pairs at 7.94 Å, none at 8.18 Å and none at 8.61 Å)", "energy_meV_per_magnetic_atom": -0.5}, {"order": "spins opposed in none of the Ti–Ti pairs at 7.94 Å, none at 8.18 Å and all at 8.61 Å", "energy_meV_per_magnetic_atom": -0.4}, {"order": "spins opposed in none of the Ti–Ti pairs at 7.94 Å, all at 8.18 Å and none at 8.61 Å", "energy_meV_per_magnetic_atom": -0.3}, {"order": "spins opposed in all of the Ti–Ti pairs at 7.94 Å, all at 8.18 Å and all at 8.61 Å", "energy_meV_per_magnetic_atom": -0.2}, {"order": "parallel spins", "energy_meV_per_magnetic_atom": 0}]}, "structure": {"cell": {"a": 7.943, "b": 8.184, "c": 8.61, "alpha": 63.61, "beta": 63.57, "gamma": 64.21}, "sites": [["Rb", "2i", 0.26, 0.2268, 0.2651], ["Tl", "1a", 0, 0, 0], ["Ti", "1h", 0.5, 0.5, 0.5], ["I", "2i", 0.1772, 0.3587, 0.6692], ["I", "2i", 0.2741, 0.7968, 0.666], ["I", "2i", 0.3678, 0.7417, 0.1884]], "relaxed_in": "r²SCAN+U+rVV10 (U = 1.4 eV on Ti)", "starting_structure": "a calculated one from the Alexandria database"}, "ground_state": {"method": "r²SCAN+U+rVV10", "program": "dft", "energy_above_hull_meV_per_atom": 24}, "notes_on_the_results": {"notes": ["By their coarse meshes of k-points, the list's energies can be several meV off.", "The crystal's relaxation began in space group R-3 with 10 atoms in the primitive cell, and didn't keep that symmetry.", "The magnetic order is undecided, since the lowest states are too close to rank with confidence. One of them has a net moment of 1.0 μB per formula unit, and the values are for another. Spins are opposed in all of the Ti–Ti pairs at 7.94 Å and in none at 8.18 Å. The spins form alternating (100) layers, 6.8 Å apart. With its spins parallel, the net moment is 1.00 μB per formula unit, which counts the spin outside the spheres too. The spins lie 7.9 Å or more apart and hardly couple, so they would be paramagnetic at all but the lowest temperatures.", "This is the lowest state found from nine collinear starts. The list's distances and energies, per Ti, are from rougher runs with fewer k-points, on the structure relaxed from parallel spins. With the full k-points, and relaxed only where that promised a gain, this state lies 0.4 meV per Ti below parallel spins. Relaxing this order promised next to no gain, so its structure is the one to which the parallel start relaxed. The gap depends on the order: in r²SCAN+U+rVV10 and on the same k-points, another state, with a net moment of 1.0 μB per formula unit, has a gap that is 0.09 eV narrower. The list leaves out further states, from −0.2 up.", "The electrons with a U may settle in several states, and this is the lowest that a search found in this cell. The orbitals with a U have less symmetry than the starting structure, and the atoms were free to follow."]}}